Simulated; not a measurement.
{"formula": "ScTaO4", "space_group": "P2/c", "property": "orbital make-up of the electronic states", "method": {"name": "r²SCAN, with Löwdin's projections of the states", "program": "our DFT code", "known_error": "In our tests on 61 crystals, our DFT code and VASP agreed within 0.05 eV on a centre and 1 point on a share nine times in ten, but another choice of orbitals often changes a share by 10 to 60% of itself, and typically moves a centre by 0.1 eV, or by 0.3 for an early metal's d and 0.7 for a metal's p."}, "notes": ["Our DFT code projects the states on free atoms' orbitals, made orthogonal by Löwdin's method, and our own script averages over energy, so counts and shares are approximate.", "A shell's centre is the mean energy of the middle 80% of its filled states, over all its element's atoms, and its marks are the means around their 10% and 90% points. Its count includes its share of the bonds, so a formally empty shell has one too.", "What a shell has below the lowest energy that is counted, as in the 2s bands of N, O and F, is left out, so its count can be short.", "Energies are from the valence-band top, and states are counted down to −12 eV. A shell may have gaps between its marks, so its centre is a mean and needn't be a level. Weight in a distant band can pull a mark far out, and the centre too.", "The shares of the highest filled and the lowest empty state are means over any states that are degenerate with them. Those within 0.3 eV can differ, since a flatter band nearby can outweigh that state.", "The rest of the states lies in shells that aren't named, such as most elements' outer s, or in no orbital, as between the atoms. Most metals' empty p shells aren't projected on, so their neighbours' counts and shares take in part of that weight.", "The d shell of Sc is wide enough to take in part of the neighbours' states, so its weight in the filled states can be too high.", "These states are calculated without spin–orbit coupling, which would split Ta 5d.", "The remaining notes are on the crystal's structure and ground state.", "In a wide-gap oxide of Ti, V, Nb, Ta, Mo or W, the gap in r²SCAN is typically 0 to 15% below the measured edge of absorption, by our tests."], "caution": "The crystal's structure or ground state is in some doubt; see the notes after the results.", "structure": {"cell": {"a": 4.807, "b": 5.69, "c": 5.11, "beta": 91.42}, "sites": [["Sc", "2e", 0, 0.1771, 0.25], ["Ta", "2f", 0.5, 0.6778, 0.25], ["O", "4g", 0.2358, 0.1159, 0.5944], ["O", "4g", 0.2824, 0.3932, 0.0646]], "relaxed_in": "r²SCAN", "starting_structure": "a calculated one from the Materials Project"}, "values": {"filled_shells": {"Sc 3d": {"electrons_per_atom": 1.1, "centre_eV": -2.64, "lower_mark_eV": -4.3, "upper_mark_eV": -0.9}, "Ta 5d": {"electrons_per_atom": 2.3, "centre_eV": -3.47, "lower_mark_eV": -4.5, "upper_mark_eV": -1.5}, "O 2p": {"electrons_per_atom": 4.9, "centre_eV": -2.08, "lower_mark_eV": -4.2, "upper_mark_eV": -0.4}}, "shares_within_0.3_eV_of_the_valence_band_top_percent": {"O 2p": 96, "Sc 3d": 2, "Ta 5d": 1, "the rest": 1}, "shares_within_0.3_eV_of_the_conduction_band_bottom_percent": {"Ta 5d": 54, "Sc 3d": 34, "O 2p": 9, "the rest": 4}, "shares_of_the_highest_filled_state_percent": {"O 2p": 98, "Sc 3d": 1, "the rest": 1}, "shares_of_the_lowest_empty_state_percent": {"Ta 5d": 67, "Sc 3d": 25, "O 2p": 6, "the rest": 2}}, "ground_state": {"method": "r²SCAN", "program": "our DFT code", "energy_above_hull_meV_per_atom": 0, "magnetic_order": "none"}, "notes_on_the_results": {"notes": ["The remaining notes are on the crystal's structure and ground state.", "Learned potentials relaxed some other structures of this formula and put them higher, and DFT didn't calculate them, so one may still be lower."]}, "run_times": {"this_property": ["Our DFT code, r²SCAN single point with density of states (12 atoms, 5×5×5 k-mesh, 1,320-point k-mesh for the density of states): 17 s on 16 vCPUs (AMD EPYC)."]}}